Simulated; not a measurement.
{"material": "amorphous Si₁₀Ge₇Se₈₃", "family": "selector and phase-change alloys", "design": {"base": "Se", "second": "Ge", "second_percent": 7, "third": "Si", "third_percent": 10, "fourth": null, "fourth_percent": 0}, "nominal_atomic_percent": {"Ge": 7.0, "Se": 83.0, "Si": 10.0}, "method": "One cell of this glass, which learned potentials quenched from the melt and DFT then relaxed. One cell's values scatter about the glass's. The melts were cooled under a load, which was chosen to bring six trial glasses near their measured densities. So fast a quench leaves more disorder than a real glass has, and the composition may really crystallise or unmix. VASP then calculated the cells in r²SCAN+rVV10 at one k-point, without spin. A cell counts as relaxed if no force is over 0.15 eV/Å. A learned potential proposes how the ions follow a strain or a field, and directions in which it slides are pinned. That can leave one cell's modulus a fifth too high. The moduli are Voigt's averages, an upper bound. Neighbours are counted within 0.4 Å of the sum of their covalent radii but not across four-membered rings, and their means are over the atoms. The mean bond length averages each kind of bond's median. The formation energy is from the elements' crystals and molecules, whose runs had their own cutoff and k-meshes, with no correction. The electrons' responses are plain r²SCAN's. The spectrum is of independent electrons on a finer mesh, with the empty bands raised by HSE06's shift. Tauc's line is fitted where α is 100,000 to 400,000 per cm. The index is at 1550 nm, from that spectrum alone. The index leaves out the defects' absorption, below the Tauc gap or under 0.25 eV in r²SCAN. A nearly gapless cell's index can be a fifth from the others'.", "check_against_measurements": {"summary": "Against measurements on chalcogenide films and glasses, this method's mean error, and its root-mean-square error in a change, were: density 3% low and 4% (32 cases, and 1 with no value); Young's modulus 14% low and 20% (32 cases); index 7% high and 11% (18 cases); dielectric constant κ 4% high and 24% (8 cases, and 2 with no value); Tauc gap 22% low and 29% (27 cases). Over amorphous materials of all sorts, they were 1% high and 2% for 50 bond lengths, and 1% high and 13% for 53 coordination numbers. Between like materials the Tauc gap did no better than predicting no change. There were too few cases to judge dielectric constant κ. No formation energy or thermal conductivity was compared.", "properties": {"density": {"bar": "met", "least_change_taken_as_resolved": "10%"}, "Young's modulus": {"bar": "missed, with an error in a change of 20%, against a bar of 13% and 44% for predicting no change", "least_change_taken_as_resolved": "22%"}, "refractive index": {"bar": "missed, with an error in a change of 11%, against a bar of 3.5% and 22% for predicting no change", "least_change_taken_as_resolved": "13%"}, "mean bond length": {"bar": "missed, with an error in a change of 2.7% among films, against a bar of 2% and 22% for predicting no change", "least_change_taken_as_resolved": "4%"}, "mean coordination number": {"bar": "missed, with an error in a change of 13% (15% among films), against a bar of 10% and 69% for predicting no change", "least_change_taken_as_resolved": "17%"}}, "failed": {"Tauc gap, between like materials": "an error in a change of 29%, against a bar of 9% and 24% for predicting no change"}}, "atoms_in_the_cell": {"Ge": 7, "Se": 83, "Si": 10}, "density_g_per_cm3": 4.158, "youngs_modulus_gpa": 17.494, "mean_coordination": 2.36, "mean_bond_length_angstrom": 2.35, "formation_energy_ev_per_atom": -0.117, "bulk_modulus_gpa": 12.83, "shear_modulus_gpa": 6.873, "failures": [], "structure_from_the_learned_potential": {"cubic_cell_side_angstrom": 14.401, "positions_angstrom": {"Ge": [[5.683, 14.324, 12.661], [4.511, 4.993, 9.273], [1.743, 0.91, 9.063], [5.181, 11.036, 11.699], [11.425, 5.439, 12.094], [13.294, 5.975, 5.838], [13.939, 7.591, 13.992]], "Se": [[13.789, 2.797, 13.259], [9.851, 7.208, 12.094], [10.527, 5.752, 3.195], [3.327, 8.651, 4.105], [0.344, 8.351, 7.846], [0.316, 11.509, 5.544], [4.252, 3.098, 7.811], [0.565, 12.332, 3.305], [9.909, 10.42, 4.363], [3.597, 8.969, 0.24], [2.787, 4.697, 3.651], [9.184, 14.153, 3.612], [0.832, 14.309, 0.793], [12.069, 8.128, 0.901], [7.334, 14.106, 7.09], [5.378, 13.359, 5.971], [6.781, 5.463, 9.885], [13.535, 7.798, 4.341], [9.791, 0.76, 11.029], [10.712, 9.176, 7.429], [1.243, 6.77, 1.035], [0.911, 4.788, 6.418], [11.682, 2.031, 10.57], [13.829, 11.42, 13.414], [3.579, 11.602, 13.424], [5.74, 6.335, 6.365], [6.562, 9.225, 12.319], [12.863, 6.98, 8.003], [6.997, 5.517, 13.453], [13.29, 0.621, 0.037], [4.631, 3.233, 0.719], [1.828, 2.661, 4.49], [1.549, 3.21, 13.902], [10.662, 4.338, 14.023], [9.274, 5.784, 7.105], [11.401, 13.223, 6.517], [14.07, 9.319, 12.361], [4.114, 1.285, 9.292], [5.353, 11.014, 6.386], [11.813, 4.382, 5.094], [3.381, 5.024, 11.378], [2.767, 2.746, 11.946], [10.326, 10.402, 12.984], [4.112, 10.522, 9.66], [13.951, 3.138, 7.413], [3.374, 14.01, 12.625], [7.209, 10.009, 0.043], [0.547, 2.935, 9.533], [14.057, 5.13, 1.818], [6.823, 8.986, 3.503], [6.6, 2.086, 12.278], [11.604, 10.051, 9.451], [8.399, 3.596, 7.299], [3.937, 6.842, 7.858], [8.685, 11.764, 14.062], [9.052, 7.131, 1.571], [13.725, 6.005, 12.165], [11.851, 12.009, 12.277], [8.542, 10.062, 7.254], [1.016, 13.644, 10.608], [12.072, 1.802, 1.948], [10.525, 0.999, 6.991], [5.209, 1.844, 4.141], [7.503, 8.7, 8.907], [11.041, 4.233, 10.055], [8.131, 2.903, 5.033], [2.062, 12.608, 6.605], [9.855, 0.506, 13.38], [8.277, 2.805, 1.396], [1.665, 7.643, 9.73], [13.287, 13.421, 9.606], [11.706, 11.496, 3.25], [0.879, 10.451, 1.954], [1.109, 0.394, 6.816], [6.523, 14.069, 0.485], [7.928, 11.052, 3.237], [13.59, 11.143, 8.876], [12.868, 0.749, 3.826], [2.216, 9.624, 10.805], [6.629, 12.839, 11.097], [4.39, 11.744, 2.778], [3.096, 1.075, 3.309], [6.306, 5.386, 2.925]], "Si": [[5.027, 10.154, 4.274], [6.606, 4.319, 0.925], [9.166, 6.08, 13.993], [7.823, 1.372, 14.078], [12.541, 6.663, 2.599], [4.716, 3.746, 2.948], [3.096, 9.926, 2.176], [11.297, 13.506, 4.263], [8.72, 0.763, 5.602], [7.315, 6.624, 7.987]]}}, "structure_relaxed_by_dft": {"cubic_cell_side_angstrom": 14.314, "positions_angstrom": {"Ge": [[5.789, 14.251, 12.59], [4.487, 4.916, 9.181], [1.594, 0.898, 8.976], [5.163, 11.0, 11.438], [11.291, 5.415, 11.866], [13.249, 5.956, 5.8], [13.865, 7.388, 13.775]], "Se": [[13.659, 2.763, 13.129], [9.842, 7.292, 11.937], [10.478, 5.777, 3.173], [3.443, 8.623, 4.402], [0.337, 8.369, 7.776], [0.267, 11.434, 5.449], [4.208, 3.032, 7.71], [0.614, 12.105, 3.142], [10.014, 10.221, 4.048], [3.848, 8.298, 0.647], [2.766, 4.791, 3.716], [9.348, 14.161, 3.471], [0.874, 14.075, 0.651], [12.125, 8.098, 0.866], [7.377, 14.175, 6.884], [5.416, 13.509, 5.735], [6.76, 5.386, 9.8], [13.581, 7.748, 4.274], [9.74, 0.696, 11.054], [10.559, 9.259, 7.402], [1.248, 6.503, 0.902], [0.914, 4.749, 6.431], [11.582, 2.022, 10.52], [13.685, 11.184, 13.423], [3.608, 11.714, 13.14], [5.717, 6.289, 6.305], [6.12, 8.953, 12.206], [12.766, 7.0, 7.935], [6.929, 5.577, 13.29], [13.202, 0.512, 0.031], [4.573, 3.383, 0.703], [1.848, 2.7, 4.499], [1.497, 3.061, 13.812], [10.503, 4.313, 13.785], [9.293, 5.887, 7.057], [11.298, 13.111, 6.511], [14.004, 9.167, 12.206], [4.01, 1.187, 9.148], [5.34, 11.211, 6.342], [11.79, 4.363, 4.95], [3.487, 4.875, 11.377], [2.727, 2.632, 11.82], [9.943, 10.309, 13.55], [3.986, 10.687, 9.406], [13.774, 3.122, 7.363], [3.444, 13.97, 12.448], [5.994, 9.304, 0.178], [0.48, 2.953, 9.479], [13.942, 4.998, 1.771], [6.908, 9.055, 3.477], [6.608, 2.134, 12.2], [11.48, 9.896, 9.498], [8.501, 3.659, 7.196], [3.913, 6.829, 7.822], [8.458, 11.532, 0.463], [8.986, 7.198, 1.478], [13.635, 5.797, 11.971], [11.593, 11.814, 12.634], [8.388, 10.146, 7.343], [0.883, 13.582, 10.602], [12.268, 1.805, 2.005], [10.575, 1.04, 6.922], [5.248, 1.945, 4.042], [7.37, 8.677, 8.899], [10.867, 4.175, 9.867], [8.219, 3.039, 4.896], [1.972, 12.534, 6.559], [9.757, 0.46, 13.403], [8.247, 2.964, 1.4], [1.699, 7.614, 9.62], [13.006, 13.323, 9.823], [11.847, 11.42, 3.184], [0.938, 10.075, 1.961], [0.913, 0.394, 6.74], [6.4, 14.139, 0.582], [8.064, 11.079, 3.023], [13.408, 11.081, 8.961], [13.071, 0.655, 3.829], [2.21, 9.655, 10.646], [6.822, 12.692, 11.127], [4.35, 11.583, 2.666], [3.124, 1.171, 3.231], [6.283, 5.535, 2.886]], "Si": [[5.075, 10.197, 4.322], [6.558, 4.456, 0.893], [9.1, 6.146, 13.828], [7.781, 1.471, 14.056], [12.516, 6.618, 2.571], [4.686, 3.888, 2.941], [3.134, 9.654, 2.351], [11.39, 13.424, 4.263], [8.822, 0.901, 5.444], [7.274, 6.605, 7.928]]}}, "run_times": ["melt and quench on a learned NEP in LAMMPS, and an anneal on PET-MAD-S 1.6, 6 runs (100 atoms): 1,107 to 1,192 s each on 4 vCPUs (AMD EPYC).", "r²SCAN+rVV10 relaxation in VASP, 6 runs (100 atoms): 526 to 2,785 s each on 16 vCPUs (AMD EPYC, Intel Xeon).", "r²SCAN response to a field in VASP, 4 runs (100 atoms): 1,369 to 2,856 s each on 16 vCPUs (AMD EPYC, Intel Xeon).", "r²SCAN+rVV10 force constants in VASP, 4 runs (100 atoms): 546 to 758 s each on 16 vCPUs (AMD EPYC).", "r²SCAN+rVV10 elastic constants in VASP, 6 runs (100 atoms): 775 to 1,656 s each on 16 vCPUs (AMD EPYC).", "HSE06 levels in VASP, 4 runs (100 atoms): 158 to 520 s each on 16 vCPUs (AMD EPYC, Intel Xeon).", "r²SCAN optical spectrum in VASP, 4 runs (100 atoms): 701 to 954 s each on 16 vCPUs (AMD EPYC, Intel Xeon)."]}